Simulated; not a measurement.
{"formula": "Sc4As2SeS", "space_group": "P2/m", "property": "plasma frequency and Fermi velocity", "method": {"name": "r²SCAN", "program": "The DFT code and BoltzTraP2 26.3.1", "known_error": "In our tests on 28 metals, its plasma frequencies missed the measured ones by 13% in the median and were mostly too high, most of all in the magnets Fe and FeSn, at 1.7 and 2.6 times the measured."}, "notes": ["BoltzTraP2 interpolated the bands from 7826 irreducible k-points. The sums over the Fermi surface are at 300 K, without spin–orbit coupling. The plasma frequency is Drude's, unscreened. All electrons are taken to have one mean free path λ, which isn't calculated. Correlations that make electrons heavier are left out."], "structure": {"cell": {"a": 6.629, "b": 3.825, "c": 6.632, "beta": 109.41}, "sites": [["Sc", "2m", 0.2414, 0, 0.7415], ["Sc", "2n", 0.2456, 0.5, 0.2539], ["As", "1a", 0, 0, 0], ["As", "1f", 0, 0.5, 0.5], ["Se", "1e", 0.5, 0.5, 0], ["S", "1g", 0.5, 0, 0.5]], "relaxed_in": "r²SCAN", "starting_structure": "a calculated one from the Alexandria database"}, "values": {"plasma_frequency_eV": 4.61, "rms_fermi_velocity_1e5_m_per_s": 6.36, "resistivity_times_mean_free_path_1e-16_ohm_m2": 15.3, "lowest_plasma_frequency_eV": 4.52, "highest_plasma_frequency_eV": 4.69, "resistivity_times_mean_free_path_along_best_axis_1e-16_ohm_m2": 14.8, "resistivity_times_mean_free_path_along_worst_axis_1e-16_ohm_m2": 15.7}, "ground_state": {"method": "r²SCAN", "program": "dft", "energy_above_hull_meV_per_atom": 15, "magnetic_order": "none"}, "notes_on_the_results": {"notes": ["The plasma frequency is 4.69 eV along c, 4.61 along b and 4.52 normal to the bc plane, with a root mean square of 4.61. On their own k-mesh, these sums have 0.40 states per eV and atom at the Fermi level.", "The resistivity times λ is 14.8 × 10⁻¹⁶ Ω m² at 7° from the normal to the ab plane, 15.4 along b and 15.7 at 7° from a, with a harmonic mean of 15.3."]}, "run_times": {"this_property": ["r²SCAN single point with band energies, 11 runs (8 atoms, 250 k-points): from 10 s (bands at 320 k-points) to 45 s (bands at 2,609 k-points) on 16 vCPUs (AMD EPYC), summing to 4.3 min.", "BoltzTraP2, band interpolation and Boltzmann transport, 4 runs (8 atoms, 4 bands): from 4 s (134 irreducible k-points) to 37 s (2,610 irreducible k-points) on 4 vCPUs (AMD EPYC), summing to 53 s.", "BoltzTraP2, band interpolation and Boltzmann transport (8 atoms, 4 bands, 7,826 irreducible k-points): 2.2 min on 32 vCPUs (Intel Xeon).", "Together these used 2.4 vCPU-hours."]}}